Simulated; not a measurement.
{"formula": "Rb3Ta2AsS11", "space_group": "Cc", "property": "the band gap in LAK, TASK, mTASK or HLE17, semilocal stand-ins for a hybrid", "method": {"name": "a meta-GGA made for gaps, starting from the crystal as relaxed in r²SCAN+rVV10", "program": "VASP 6.6.1", "settings": {"functional": "LAK"}, "run_in": "LAK", "in_general": "Each meta-GGA is self-consistent on the ground state's structure and magnetic order, without spin–orbit coupling. Against measured gaps, our mean signed errors for s–p semiconductors and for insulators over 4.5 eV were: TASK +0.1 and −0.5 eV, mTASK +0.4 and +0.5, LAK −0.2 and −2.4, HLE17 −0.3 and −1.7, and r²SCAN −0.6 and −2.5. All were low for oxides with empty d shells, and TASK averaged −0.7 in oxides and fluorides. VASP gives the levels, and our own scripts find the band edges. Any check in GPAW calls Libxc through a wrapper of our own for LAK and HLE17, and makes some of its PAW files afresh."}, "values": {"band_gap_in_LAK_in_eV": 2.31, "excess_of_the_least_direct_gap_over_the_band_gap_in_LAK_in_eV": 0.08}, "structure": {"cell": {"a": 14.492, "b": 12.793, "c": 9.602, "beta": 99.45}, "sites": [["Rb", "4a", 0, 0.0655, 0], ["Rb", "4a", 0.1175, 0.4188, 0.7573], ["Rb", "4a", 0.2478, 0.0782, 0.6701], ["Ta", "4a", 0.1998, 0.2303, 0.2773], ["Ta", "4a", 0.3851, 0.2928, 0.091], ["As", "4a", 0.4656, 0.1568, 0.8296], ["S", "4a", 0.0317, 0.1672, 0.681], ["S", "4a", 0.0959, 0.3047, 0.074], ["S", "4a", 0.1177, 0.3424, 0.4293], ["S", "4a", 0.1328, 0.0826, 0.3308], ["S", "4a", 0.202, 0.2085, 0.0217], ["S", "4a", 0.2986, 0.4566, 0.0359], ["S", "4a", 0.3052, 0.4057, 0.2415], ["S", "4a", 0.332, 0.2509, 0.473], ["S", "4a", 0.3658, 0.1673, 0.3024], ["S", "4a", 0.3997, 0.3151, 0.8379], ["S", "4a", 0.4012, 0.1032, 0.0196]], "relaxed_in": "r²SCAN+rVV10", "starting_structure": "a measured one from the Crystallography Open Database"}, "notes_on_the_results": {"notes": ["Band gap in LAK, by VASP, on the structure that r²SCAN+rVV10 gave: 2.31 eV, indirect, from Γ to a point near k = (0.85, 0, −0.58). The least direct gap is 2.39 eV, at a point near k = (0.73, 0.01, 0.39). Here k is in the reciprocal axes of the conventional cell.", "Band gap in r²SCAN+rVV10 itself, by our DFT code in the ground state: 2.10 eV, indirect, from Γ to a point near k = (0.85, 0, −0.58)."]}, "run_times": {"this_calculation": ["VASP, LAK ground state and band-edge search (34 atoms, 12 k-points): 58 min on 16 vCPUs (AMD EPYC)."]}}